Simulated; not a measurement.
{"property": "adsorption energy", "adsorbate": "SiI4", "adsorbate_name": "silicon tetraiodide", "adsorbate_formula": "I4Si", "surface": "α-quartz SiO₂(0001) with 9.7 geminal silanols per nm²", "series": ["Adsorption of the compounds SiX4 on α-quartz SiO₂(0001) with 9.7 geminal silanols per nm², changing the ligands", "Adsorption of the compounds MI4 on α-quartz SiO₂(0001) with 9.7 geminal silanols per nm², changing the central atom M", "Adsorption of SiI4 on hydroxylated SiO₂, changing its form and face"], "definition": "The energy of the slab with one adsorbate, less those of the relaxed clean slab and the free adsorbate, so that a negative one means binding. It has no zero-point, thermal or spin–orbit term.", "method": "Plane-wave PAW DFT, with a dipole correction and Gaussian smearing of 0.01 eV, extrapolated to none. r²SCAN+rVV10 relaxed the slabs at a cutoff of 570 eV with the Γ point. rev-vdW-DF2, RPBE-D3, HSE06-D3 and ωB97M-V are self-consistent single points on those structures, at 510 eV (570 for ωB97M-V). D3 is the dftd3 library's, with zero damping for RPBE and Becke–Johnson damping for HSE06. The free adsorbate is in a box, at Γ. The DFT code's cutoffs are the middle of a smooth edge, and its single points have its search for lower electronic states. The slab's runs have no spin, and that with the adsorbate was tested for a magnetic state.", "slab": "The slab was cut from the bulk crystal, with five planes of Si. Its lowest layers are held at the bulk's places, and their cut bonds are capped with OH. Its top was annealed with the learned potential PET-MAD-S 1.6, and r²SCAN+rVV10 then chose among several forms. Its cell has 35 Si, 84 O and 28 H, and one adsorbate on one side, which is 0.70 per nm².", "search": "The learned potential PET-MAD with D3 and another learned potential proposed poses from 208 starts and 48 further moves. DFT took a few steps in 7 trials, and went on to relax 3. The search was for the whole molecule, and didn't look for its reactions, whose products may lie much lower. Starts were put in contact, so a barrier may lie between the gas and a structure here.", "known_errors": "Against 14 measured energies of small molecules on hydroxylated silica, r²SCAN+rVV10 failed our check. It missed them by 0.51 eV on average (95% of their mean), mostly binding too strongly, and changes between like cases by 0.30 eV (326%). The other methods' errors in the energies were 83% in rev-vdW-DF2, 78% in RPBE-D3, 101% in HSE06-D3 and 93% in ωB97M-V. All but one of those cases set a powder against the best site of a small patch of glass, which has deep hollows and strained Si. They leave out additions across a Si–O bond, by a rule made after the first results. On quartz, the one crystal, r²SCAN+rVV10's error was 5%. None of those adsorbates had I or Si. In 76 adsorptions of molecules on silicon and, less often, its oxide and nitride, mostly weak ones, the mean differences from our values corrected to CCSD(T) were 8% (0.05 eV) for r²SCAN+rVV10, 10% for rev-vdW-DF2, 12% for ωB97M-V, 15% for RPBE-D3 and 17% for HSE06-D3. In 70 random cases, two searches that were at least as thorough as this one differed by over 0.05 eV in five (by up to 1.2 eV, or about 50%), and in a sixth only one of them found a minimum with the molecule whole. So a lower structure is missed in a few per cent or more. In 25 cases, 1.3 to 2 times the area moved the energy by 0.02 eV on average (1%), and 0.19 at most. In 27 cases on nine crystalline faces, a slab half as thick again moved it by 0.01 eV on average (1%) and 0.08 at most, but on rutile TiO₂(110) the thickness moved it by up to 0.3 eV (12%).", "adsorption_energy_eV": {"r²SCAN+rVV10": -0.56, "rev-vdW-DF2": -0.45, "RPBE-D3": -0.49, "HSE06-D3": -0.71, "ωB97M-V": -0.63}, "agreement": "The 5 functionals agree on the sign. They span 0.26 eV, or 46% of r²SCAN+rVV10's value.", "log10_of_the_desorption_rate_per_s": {"about": "Only an estimate, which takes the binding energy for the barrier. Its prefactor of 1e16 per second is assumed, and could be off by two or three powers of ten. Each 0.1 eV of error in the energy is about another, and r²SCAN+rVV10 mostly binds too strongly, so the true rate is probably higher, and may lie outside the range. A reaction may come first.", "150 °C": {"r²SCAN+rVV10": 9, "range_over_the_functionals": [8, 11]}, "300 °C": {"r²SCAN+rVV10": 11, "range_over_the_functionals": [10, 12]}}, "in_r²SCAN+rVV10": {"geometry": {"about": "A bond here is a distance within 0.4 Å of the sum of two covalent radii, or 0.3 Å with H.", "binding": "No atom of it is within bonding distance of the surface, and it has no ordinary hydrogen bond.", "pair_that_comes_nearest_to_a_bond_ang": {"adsorbate I to surface O": 3.54}, "height_of_its_lowest_I_over_the_outermost_O_ang": 2.71, "its_most_changed_bonds_free_and_adsorbed_ang": {"I–Si": [[2.438, 2.447], [2.438, 2.446], [2.438, 2.445], [2.438, 2.438]]}, "largest_move_in_the_slab_but_for_H_ang": {"O": 0.07}, "shortest_distance_to_its_periodic_images_ang": 9.16}, "parts_of_the_energy_eV": {"straining_the_slab": 0.01, "straining_the_adsorbate": 0.01, "joining_the_two_in_those_shapes": -0.58}, "rVV10's_term_within_the_whole_eV": -0.4, "bader_charges_e": {"net_on_the_adsorbate's_atoms": 0.06}, "dipole_of_the_free_adsorbate_debye": 0.02, "shift_of_the_vacuum_level_on_adsorption_eV": -0.06, "vibrations": {"about": "Harmonic and unscaled. The slab is fixed. Modes against the surface are rough, and those under 100 cm⁻¹ aren't listed.", "free_per_cm": [404, 402, 402, 168], "adsorbed_per_cm": [400, 396, 395, 165], "change_of_zero_point_energy_on_adsorption_eV": 0.01}, "structure": {"about": "In Å, from the slab's nearest atom, with z along the outward normal.", "cell_ang": [[12.878, 0.0, 0.0], [-6.439, 11.153, 0.0], [0.0, 0.0, 30.0]], "adsorbate": ["Si -0.33 -1.81 3.50", "I -1.12 -3.99 2.75", "I -0.28 -1.81 5.94", "I 1.94 -1.35 2.70", "I -1.87 -0.06 2.76"], "nearest_atoms_of_the_slab": ["H 0.00 0.00 0.00", "H -1.32 -1.97 0.03", "O -0.37 -1.77 0.04", "H 0.90 -4.78 0.02", "H 3.30 -3.55 0.12", "H 2.38 1.22 0.12", "H 4.58 -1.61 0.00", "H -3.67 -3.20 0.01", "O 1.32 -3.92 -0.20", "O 0.42 0.86 -0.20", "H -0.38 -6.75 0.10"]}}, "orbital_levels_from_the_vacuum_eV": {"about": "A thin slab's edges differ from a thick crystal's, and may be those of either face. An empty level within 1.2 eV of the vacuum is left out.", "r²SCAN+rVV10": {"clean_slab_over_the_whole_zone": {"highest_filled": -8.37, "lowest_empty": -1.91}, "free_adsorbate": {"highest_filled": -6.88, "lowest_empty": -3.25}, "with_the_adsorbate_on_the_mesh": {"highest_filled": -6.93, "lowest_empty": -3.39, "shares_of_those_on_the_adsorbate": [0.96, 0.94]}}, "HSE06": {"clean_slab_over_the_whole_zone": {"highest_filled": -9.29, "lowest_empty": -1.64}, "free_adsorbate": {"highest_filled": -7.33, "lowest_empty": -3.08}, "with_the_adsorbate_on_the_mesh": {"highest_filled": -7.36, "lowest_empty": -3.17, "shares_of_those_on_the_adsorbate": [0.97, 0.94]}}}, "runs_below": "They are those on the slab with its adsorbate, and any that ran out of memory. The references' had like inputs, and are left out with their warnings. The first steps were stopped after six on purpose, which the DFT code can call a failure.", "run_times": ["relaxations with a learned potential, and not DFT (152 atoms): 40 s on one shared H100.", "search for poses with the learned potential PET-MAD-S 1.6.0 and D3 (152 atoms): 1,785 s on 16 vCPUs (AMD EPYC).", "r²SCAN+rVV10 first steps from several poses in the DFT code, 2 runs (152 atoms): 321 to 1,218 s each on 8 vCPUs (AMD EPYC, Intel Xeon).", "r²SCAN+rVV10 relaxation, 2 runs (152 atoms): 44 to 299 s each on 8 vCPUs (AMD EPYC, Intel Xeon).", "r²SCAN+rVV10 forces at displaced structures, for vibrations, in the DFT code (152 atoms): 662 s on 8 vCPUs (AMD EPYC).", "r²SCAN+rVV10 single point, 2 runs (152 atoms): 95 to 187 s each on 8 vCPUs (AMD EPYC).", "rev-vdW-DF2 and RPBE single points (152 atoms): 34 s on 8 vCPUs (AMD EPYC).", "HSE06 single point (152 atoms): 506 s on 8 vCPUs (AMD EPYC).", "run in the DFT code that needed more memory: 2,019 s on 8 vCPUs (Intel Xeon).", "ωB97M-V single point (152 atoms): 475 s on 16 vCPUs (AMD EPYC)."]}